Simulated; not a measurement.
{"film": "amorphous SiO₂", "guest": "Ni", "charge": "0", "method": "Plane-wave PAW DFT in our DFT code, at Γ, in fixed periodic cells with one added atom of the guest. Many starts were proposed by a learned potential, and r²SCAN found every structure here, with a cutoff of 330 eV, coarse grids and a held total spin. Energies are single points at those structures, with a free spin and the program's search for lower electronic states, in r²SCAN, r²SCAN+rVV10 and PBEsol at 570 eV, and in HSE06 and DD-PBE0 at 510 eV. (The cutoffs are smooth, and the program's warnings quote their upper ends, 10% higher.) Another method may prefer another site, spin or path than r²SCAN's. DD-PBE0 is PBE0 with 1/ε∞ of exact exchange, here 0.47. A full shell with a wide gap was tested for a magnetic state only in r²SCAN. There is no spin–orbit coupling, and no thermal or zero-point term. A cell's highest filled and lowest empty Kohn–Sham levels are given where they lie at the guest, shifted for its images, which can put them outside the gap.", "cells": "The film is modelled by 6 periodic cells, with no surface, which were chosen from 12 for a low energy, a wide gap and few dangling bonds. First the learned potential PET-MAD-S 1.6 quenched them from the melt at a median rate of about 80 K/ps, with springs to keep hot anions from pairing. r²SCAN, in an earlier build of our DFT code, then aged each by keeping whichever of over 100 local disturbances lowered it, and r²SCAN+rVV10 relaxed it to zero stress. This record uses 4 of them.", "check_against_measurements": "This film and charge haven't been checked. In the method's main check, which it missed, singly charged ions' barriers in SiO₂ and As₂Se₃ were about a quarter too low. Six looser comparisons were from 56% too low to 31% too high, and four disputed or doubtful measurements were missed by factors of 2 to 9.", "known_errors": "Cells' barriers scatter by a median 21% of their mean. A missed chain leaves a barrier too high, and a missed site too low. Searched twice as hard from another seed, 11 barriers under 2.8 eV moved by a mean of 7% (37% at worst). Higher ones are usually too high: 11 moved by a mean of 12% (39% at worst), mostly downwards. The RPA, at r²SCAN's structures, differed from 113 full shells' barriers by a mean of 4%, and VASP's r²SCAN from 14 barriers by 1%. In cells four times as large, 9 barriers at charge +1 moved by a mean of 1.4%, and 3 other saddles weren't found again. Real films have rarer and deeper traps, and other defects, than a few small cells do.", "film_alone": {"atoms_in_a_cell": {"O": 72, "Si": 36}, "density_g_per_cm3": 2.24, "r²SCAN_permittivity_at_Γ_as_a_median_of_three_cells": {"static": 3.82, "optical": 2.14}, "gap_at_Γ_eV": {"r²SCAN": 6.39, "r²SCAN+rVV10": 6.27, "PBEsol": 5.66, "HSE06": 7.5, "DD-PBE0": 10.58}}, "definitions": "A cell's barrier is the highest top on the lowest chain of hops found that takes the guest from its lowest site to a site at least 10 Å away, and counts from the lowest site. The search, in r²SCAN, pulled the guest from the low sites in many directions, ran elastic bands between some of them, converged the saddles that mattered, and relaxed to both sides of each. The other methods were run only at the first site and r²SCAN's one or two highest tops, so they can miss their own highest. It's that atom's own barrier, with no field and no other defect. The charge is the whole cell's, and the barrier has no correction for its images. The film's strain energy is that of its atoms as they stand, with the guest taken away, over the untouched film. Its lasting change compares the last site with the first, each emptied and relaxed. Two of the film's atoms count as bonded up to 0.33 Å over their covalent radii's sum, unless both are Si, Ge, B or P and they share two or more N, O or C neighbours. A bond is listed as broken or made only if their distance also changes by over 0.5 Å, and a metal's contacts with metals, Si or Ge aren't listed.", "this_charge's_mean_energy_over_the_stablest_at_mid-gap_eV": {"r²SCAN": 0.71, "HSE06": 1.41}, "mean_barrier_eV": {"r²SCAN": 1.31, "r²SCAN+rVV10": 1.3, "PBEsol": 1.26, "HSE06": 1.23, "DD-PBE0": 1.29}, "methods_spread_percent_of_r²SCAN's": 6, "methods_agree_on_the_cells'_order": false, "rates": {"about": "log₁₀ of the rate a second of such a move, from each method's mean barrier, with an assumed prefactor of 10¹³ a second, no field, and the film and the charge unchanged. An error of 0.2 eV is 1.5 powers of ten at 400 °C.", "100 °C": {"r²SCAN": -4.7, "r²SCAN+rVV10": -4.6, "PBEsol": -4.0, "HSE06": -3.6, "DD-PBE0": -4.4, "r²SCAN's_slowest_and_fastest_cells": [-6.3, -3.9]}, "400 °C": {"r²SCAN": 3.2, "r²SCAN+rVV10": 3.3, "PBEsol": 3.6, "HSE06": 3.8, "DD-PBE0": 3.3, "r²SCAN's_slowest_and_fastest_cells": [2.3, 3.6]}}, "by_cell": {"cell 1": {"search": "271 pulls and 13 bands met 135 sites and 33 converged saddles, in 7,503 force calls, of which the last 3,811 gained little or nothing.", "barrier_eV": {"r²SCAN": 1.31, "r²SCAN+rVV10": 1.34, "PBEsol": 1.36, "HSE06": 1.16, "DD-PBE0": 0.92}, "r²SCAN": {"lowest_site": {"film's_bonds_changed": "none", "neighbours_Å": "O 1.82, O 1.95, Si 2.19", "guest's_Bader_charge_e": 0.14, "cell's_moment_μB": 0, "highest_filled_level": {"over_the_film's_valence_edge_eV": 3.49, "share_on_the_guest": 0.92}, "lowest_empty_level": {"over_the_film's_valence_edge_eV": 5.95, "share_on_the_guest": 0.42}, "film's_strain_energy_eV": 2.02, "atoms_within_3.6_Å_of_the_guest_xyz": "O -0.87 0.09 1.60; O 0.69 0.19 -1.81; Si 0.26 1.59 1.48; Si 0.04 1.64 -2.33; O -1.50 1.63 -1.89; O 1.58 2.45 0.93; O -0.90 2.72 1.35; Si -1.18 -0.90 2.86; Si 1.85 -0.75 -2.53; O -2.32 -0.93 -2.07; O 2.45 -1.70 -1.39; O 0.97 2.77 -1.66; Si -2.78 0.62 -1.92; O 0.66 1.45 3.05; O 3.55 -0.18 0.53"}, "highest_top": {"distance_from_the_lowest_site_Å": 2.9, "film's_bonds_changed_since_then": "none", "neighbours_Å": "O 1.82, Si 2.23", "guest's_Bader_charge_e": 0.16, "cell's_moment_μB": 0.0, "guest's_Hirshfeld_moment_μB": 0.14, "highest_filled_level": {"over_the_film's_valence_edge_eV": 3.95, "share_on_the_guest": 0.91}, "lowest_empty_level": {"over_the_film's_valence_edge_eV": 5.32, "share_on_the_guest": 0.56}, "film's_strain_energy_eV": 1.33, "atoms_within_3.6_Å_of_the_guest_xyz": "O -0.73 0.12 1.66; Si 0.72 1.15 1.77; O 1.38 2.33 0.80; Si -2.32 0.58 1.51; O -0.60 1.01 -2.71; O -0.93 -2.85 -0.32; O -2.95 -0.51 0.50; O -0.60 -1.58 -2.58; O 1.96 0.38 2.50; O -2.44 2.11 1.04; Si -1.53 -2.65 -1.81"}, "hops": [{"top_eV": 1.08, "neighbours_at_the_top_Å": "O 1.85, O 2.22", "next_site_eV": 0.59, "neighbours_there_Å": "O 1.89, O 1.95, Si 2.25", "guest_moves_Å": 1.6, "film's_largest_move_Å": 0.9}, {"top_eV": 1.31, "neighbours_at_the_top_Å": "O 1.82, Si 2.23", "next_site_eV": 0.25, "neighbours_there_Å": "O 1.77, O 1.96, Si 2.11, O 2.33", "guest_moves_Å": 4.1, "film's_largest_move_Å": 1.0, "lesser_sites_passed": 4}, {"top_eV": 1.15, "neighbours_at_the_top_Å": "O 1.93, O 2.09, Si 2.16, O 2.24", "next_site_eV": 0.8, "neighbours_there_Å": "O 1.91, O 1.91, Si 2.31", "guest_moves_Å": 1.7, "film's_largest_move_Å": 1.0}, {"top_eV": 1.29, "neighbours_at_the_top_Å": "O 1.89, O 2.30", "next_site_eV": 0.86, "neighbours_there_Å": "O 1.92, O 2.10", "guest_moves_Å": 1.7, "film's_largest_move_Å": 0.6}, {"top_eV": 1.16, "neighbours_at_the_top_Å": "O 1.83, O 2.45", "next_site_eV": 0.51, "neighbours_there_Å": "O 1.88, O 1.90", "guest_moves_Å": 3.1, "film's_largest_move_Å": 0.3, "lesser_sites_passed": 3}, {"top_eV": 1.13, "neighbours_at_the_top_Å": "O 1.87, Si 2.15, O 2.45, O 2.46, O 2.47, Si 2.68", "next_site_eV": 0.46, "neighbours_there_Å": "O 1.89, O 1.99, Si 2.16, O 2.33", "guest_moves_Å": 2.3, "film's_largest_move_Å": 0.5, "lesser_sites_passed": 1}], "film's_bonds_changed_at_the_end": "none", "lasting_change_in_the_film_eV": 0.0}}, "cell 2": {"search": "366 pulls and 14 bands met 174 sites and 65 converged saddles, in 12,611 force calls, of which the last 4,007 gained little or nothing.", "barrier_eV": {"r²SCAN": 1.43, "r²SCAN+rVV10": 1.4, "PBEsol": 1.25, "HSE06": 1.51, "DD-PBE0": 1.7}, "r²SCAN": {"lowest_site": {"film's_bonds_changed": {"broken": {"Si–O": 1}}, "neighbours_Å": "O 1.79, O 1.97, Si 2.12", "guest's_Bader_charge_e": 0.12, "cell's_moment_μB": 0, "highest_filled_level": {"over_the_film's_valence_edge_eV": 3.13, "share_on_the_guest": 0.9}, "lowest_empty_level": {"over_the_film's_valence_edge_eV": 5.47, "share_on_the_guest": 0.49}, "film's_strain_energy_eV": 4.12, "atoms_within_3.6_Å_of_the_guest_xyz": "O 0.82 -1.35 -0.83; O -0.84 1.50 0.96; Si -0.61 -1.39 1.49; O 0.44 2.47 -1.06; Si -0.95 2.64 -0.23; Si 0.21 -1.71 -2.26; O 0.80 -1.76 2.20; O -1.43 -0.44 2.56; Si -1.23 1.15 2.55; O -1.41 -1.87 -2.18; O 2.85 1.55 -0.59; O -1.58 -2.66 1.25; O 0.50 -0.47 -3.31; O -2.18 2.38 -1.22; Si 1.97 2.88 -0.67"}, "highest_top": {"distance_from_the_lowest_site_Å": 7.3, "film's_bonds_changed_since_then": {"made": {"Si–O": 1}}, "neighbours_Å": "O 2.00, Si 2.02, O 2.04, O 2.05", "guest's_Bader_charge_e": 0.05, "cell's_moment_μB": 0, "highest_filled_level": {"over_the_film's_valence_edge_eV": 4.14, "share_on_the_guest": 0.87}, "film's_strain_energy_eV": 1.27, "atoms_within_3.6_Å_of_the_guest_xyz": "O -1.41 -1.04 0.96; Si -0.28 -1.99 -0.16; O 1.20 -1.37 -0.93; O -0.67 1.91 -0.31; Si 0.63 2.51 -1.06; O 0.92 1.53 -2.31; Si -2.77 -0.20 1.25; Si 2.78 -1.13 -0.73; O 1.90 2.50 -0.07; O -1.01 -2.62 -1.47; O -2.55 1.43 1.33; Si -1.73 2.66 0.68; O 2.36 0.44 2.28; O 0.11 -3.20 0.87; O 3.24 0.39 -0.91"}, "hops": [{"top_eV": 1.14, "neighbours_at_the_top_Å": "O 1.82, O 2.06, Si 2.27", "next_site_eV": 0.43, "neighbours_there_Å": "O 1.81, O 1.90, Si 2.17", "guest_moves_Å": 2.4, "film's_largest_move_Å": 1.0, "lesser_sites_passed": 2}, {"top_eV": 1.33, "neighbours_at_the_top_Å": "O 2.03, Si 2.27, O 2.41, O 2.50", "next_site_eV": 0.49, "neighbours_there_Å": "O 1.79, O 2.10, Si 2.16, O 2.37", "guest_moves_Å": 5.2, "film's_largest_move_Å": 1.0, "lesser_sites_passed": 6}, {"top_eV": 1.43, "neighbours_at_the_top_Å": "O 2.00, Si 2.02, O 2.04, O 2.05", "next_site_eV": 0.93, "neighbours_there_Å": "O 1.82, O 2.00, Si 2.14, O 2.24", "guest_moves_Å": 0.9, "film's_largest_move_Å": 0.8}, {"top_eV": 1.3, "neighbours_at_the_top_Å": "O 1.82, O 2.01, Si 2.21", "next_site_eV": 0.65, "neighbours_there_Å": "O 1.81, O 1.87, Si 2.13", "guest_moves_Å": 1.0, "film's_largest_move_Å": 0.6}, {"top_eV": 1.3, "neighbours_at_the_top_Å": "O 1.94, O 2.00, Si 2.65", "next_site_eV": 0.78, "neighbours_there_Å": "O 1.90, O 2.02, Si 2.16, O 2.34", "guest_moves_Å": 1.8, "film's_largest_move_Å": 0.7, "lesser_sites_passed": 1}, {"top_eV": 1.3, "neighbours_at_the_top_Å": "O 1.87, O 2.05", "next_site_eV": 1.05, "neighbours_there_Å": "O 1.94, O 1.96, Si 2.55", "guest_moves_Å": 1.5, "film's_largest_move_Å": 0.8}], "film's_bonds_changed_at_the_end": {"made": {"Si–O": 1}}, "lasting_change_in_the_film_eV": 0.0}}, "cell 3": {"search": "360 pulls and 19 bands met 157 sites and 44 converged saddles, in 10,986 force calls, of which the last 3,785 gained little or nothing.", "barrier_eV": {"r²SCAN": 1.26, "r²SCAN+rVV10": 1.25, "PBEsol": 1.19, "HSE06": 1.15, "DD-PBE0": 1.1}, "r²SCAN": {"lowest_site": {"film's_bonds_changed": {"broken": {"Si–O": 1}}, "neighbours_Å": "O 1.76, O 2.05, Si 2.15, O 2.19", "guest's_Bader_charge_e": 0.25, "cell's_moment_μB": 0, "highest_filled_level": {"over_the_film's_valence_edge_eV": 3.23, "share_on_the_guest": 0.89}, "lowest_empty_level": {"over_the_film's_valence_edge_eV": 5.29, "share_on_the_guest": 0.54}, "film's_strain_energy_eV": 4.33, "atoms_within_3.6_Å_of_the_guest_xyz": "O -0.12 -1.31 1.18; O 0.24 0.92 -1.81; Si 1.77 0.46 1.14; O -1.80 -0.46 -1.17; Si -0.97 0.00 -2.50; O 2.92 -0.26 0.20; Si -0.71 -1.72 2.58; O 2.16 2.04 1.37; O 1.89 -0.03 2.69; Si 0.52 2.57 -2.04; O 1.04 3.17 -0.67; O -0.50 -1.31 -3.28"}, "highest_top": {"distance_from_the_lowest_site_Å": 8.6, "film's_bonds_changed_since_then": {"made": {"Si–O": 1}}, "neighbours_Å": "O 1.82, Si 2.25, O 2.40", "guest's_Bader_charge_e": 0.22, "cell's_moment_μB": 0.0, "guest's_Hirshfeld_moment_μB": 0.17, "highest_filled_level": {"over_the_film's_valence_edge_eV": 4.18, "share_on_the_guest": 0.88}, "lowest_empty_level": {"over_the_film's_valence_edge_eV": 5.59, "share_on_the_guest": 0.43}, "film's_strain_energy_eV": 1.48, "atoms_within_3.6_Å_of_the_guest_xyz": "O -1.39 -1.16 -0.13; Si -0.05 -2.06 -0.90; O 0.47 0.99 -2.14; O -1.05 2.23 1.02; O 1.61 2.02 0.91; O 1.09 -1.56 -2.06; Si -2.39 -1.64 1.08; Si 0.34 2.47 1.86; Si 0.74 -0.35 -3.06; O 0.33 -3.27 0.17; Si -1.60 2.90 -0.38; O -2.60 1.91 -1.21; O -0.25 3.27 -1.18; O -2.78 -0.45 2.10; Si 0.54 2.59 -2.40"}, "hops": [{"top_eV": 1.06, "neighbours_at_the_top_Å": "O 1.84, O 2.15, Si 2.16, O 2.28, Si 2.47", "next_site_eV": 0.14, "neighbours_there_Å": "O 1.84, O 1.85, Si 2.25", "guest_moves_Å": 1.9, "film's_largest_move_Å": 0.9}, {"top_eV": 1.17, "neighbours_at_the_top_Å": "O 1.80, Si 2.24", "next_site_eV": 0.03, "neighbours_there_Å": "O 1.76, O 1.95, Si 2.19", "guest_moves_Å": 2.2, "film's_largest_move_Å": 1.2, "lesser_sites_passed": 2}, {"top_eV": 1.17, "neighbours_at_the_top_Å": "O 1.84, O 2.07, Si 2.20, O 2.27", "next_site_eV": 0.4, "neighbours_there_Å": "O 1.74, O 1.95, Si 2.14", "guest_moves_Å": 3.5, "film's_largest_move_Å": 1.2, "lesser_sites_passed": 2}, {"top_eV": 1.06, "neighbours_at_the_top_Å": "O 1.83, O 2.12, Si 2.26, O 2.35", "next_site_eV": 0.5, "neighbours_there_Å": "O 1.81, O 1.88", "guest_moves_Å": 1.5, "film's_largest_move_Å": 0.9}, {"top_eV": 1.26, "neighbours_at_the_top_Å": "O 1.82, Si 2.25, O 2.40", "next_site_eV": 0.82, "neighbours_there_Å": "O 1.91, O 2.12, Si 2.29", "guest_moves_Å": 2.6, "film's_largest_move_Å": 0.4, "lesser_sites_passed": 1}, {"top_eV": 1.21, "neighbours_at_the_top_Å": "O 1.85", "next_site_eV": 0.97, "neighbours_there_Å": "O 1.78, Si 2.19", "guest_moves_Å": 3.0, "film's_largest_move_Å": 0.5, "lesser_sites_passed": 1}], "film's_bonds_changed_at_the_end": {"made": {"Si–O": 1}}, "lasting_change_in_the_film_eV": 0.0}}, "cell 4": {"search": "180 pulls and 12 bands met 73 sites and 19 converged saddles, in 5,532 force calls, of which the last 3,682 gained little or nothing.", "barrier_eV": {"r²SCAN": 1.25, "r²SCAN+rVV10": 1.23, "PBEsol": 1.26, "HSE06": 1.08, "DD-PBE0": 1.43}, "r²SCAN": {"lowest_site": {"film's_bonds_changed": {"broken": {"Si–O": 1}}, "neighbours_Å": "O 1.81, O 2.19, Si 2.25, O 2.45", "guest's_Bader_charge_e": 0.74, "cell's_moment_μB": 2.0, "guest's_Hirshfeld_moment_μB": 1.63, "highest_filled_level": {"over_the_film's_valence_edge_eV": 2.3, "share_on_the_guest": 0.38}, "lowest_empty_level": {"over_the_film's_valence_edge_eV": 3.64, "share_on_the_guest": 0.85}, "film's_strain_energy_eV": 5.6, "atoms_within_3.6_Å_of_the_guest_xyz": "O 0.55 1.67 -0.41; O 1.37 -0.13 1.71; Si 0.24 -1.18 -1.91; O -1.07 -0.65 2.10; Si 0.29 -0.33 2.91; Si 0.53 2.65 -1.65; O 1.79 -1.70 -2.02; O -2.48 1.47 -1.38; O -2.82 1.08 1.25; O 0.20 -0.26 -3.28; Si -2.68 -0.36 1.99; O -0.86 -2.34 -2.32; Si 2.89 0.52 1.85"}, "highest_top": {"distance_from_the_lowest_site_Å": 4.4, "film's_bonds_changed_since_then": {"made": {"Si–O": 1}}, "neighbours_Å": "none (the nearest is O at 2.72)", "guest's_Bader_charge_e": 0.16, "cell's_moment_μB": 2.0, "guest's_Hirshfeld_moment_μB": 1.74, "highest_filled_level": {"over_the_film's_valence_edge_eV": 4.49, "share_on_the_guest": 0.9}, "lowest_empty_level": {"over_the_film's_valence_edge_eV": 5.4, "share_on_the_guest": 0.64}, "film's_strain_energy_eV": 0.03, "atoms_within_3.6_Å_of_the_guest_xyz": "O -0.75 -2.22 1.37; O -1.20 -2.19 -1.18; O 0.12 2.79 -0.43; O 1.75 1.34 2.00; O 0.86 -0.88 3.08; Si -1.77 -2.80 0.23; O -3.39 0.26 0.77; O -2.58 2.40 -0.47; O 3.30 -1.26 0.51"}, "hops": [{"top_eV": 1.2, "neighbours_at_the_top_Å": "O 2.17, O 2.19, Si 2.23, O 2.46", "next_site_eV": 0.85, "neighbours_there_Å": "O 2.03, O 2.17, Si 2.29, O 2.43", "guest_moves_Å": 2.0, "film's_largest_move_Å": 1.1, "lesser_sites_passed": 1}, {"top_eV": 1.25, "neighbours_at_the_top_Å": "none (the nearest is O at 2.72)", "next_site_eV": 0.99, "neighbours_there_Å": "O 2.15, O 2.19, Si 2.43", "guest_moves_Å": 4.2, "film's_largest_move_Å": 0.5, "lesser_sites_passed": 2}, {"top_eV": 1.23, "top_is": "a site with next to no barrier beside it", "neighbours_at_the_top_Å": "O 2.08", "next_site_eV": 1.04, "neighbours_there_Å": "O 2.10", "guest_moves_Å": 5.0, "film's_largest_move_Å": 0.5, "lesser_sites_passed": 3}, {"top_eV": 1.23, "neighbours_at_the_top_Å": "none (the nearest is O at 2.67)", "next_site_eV": 1.11, "neighbours_there_Å": "O 2.17", "guest_moves_Å": 3.3, "film's_largest_move_Å": 0.1, "lesser_sites_passed": 1}], "film's_bonds_changed_at_the_end": {"made": {"Si–O": 1}}, "lasting_change_in_the_film_eV": 0.0}}}, "doubts": ["Some of these results are doubtful; see the notes after them."], "notes_on_the_results": {"doubts": ["At the lowest site in cell 1, the state in DD-PBE0 has opposite spins on different atoms, but the structure was found without spin.", "At the highest top in cell 1, the state in DD-PBE0 has opposite spins on different atoms, but the structure was found without spin.", "At the highest top in cell 2, the state in DD-PBE0 has opposite spins on different atoms, but the structure was found without spin.", "At the highest top in cell 3, the state in DD-PBE0 has opposite spins on different atoms, but the structure was found without spin.", "At the highest top in cell 4, the program questions the state or energy in PBEsol, HSE06 and DD-PBE0 (changed_orbitals)."]}, "run_times": ["further relaxations at one charge, in r²SCAN at the searches' cutoff, in our DFT code, 3 runs (109 atoms): 102 to 294 s each on one H200.", "a stretch of the search for hops, in r²SCAN at the searches' cutoff, in our DFT code, 4 runs (109 atoms): 880 to 2,446 s each on one H200.", "bands that could complete a lower chain, in r²SCAN at the searches' cutoff, in our DFT code, 2 runs (109 atoms): 24 to 44 s each on one H100.", "single points in r²SCAN, with the search for lower states, in our DFT code, 12 runs (108 to 109 atoms): 88 to 847 s each on 8 vCPUs (AMD EPYC).", "single points in r²SCAN, then r²SCAN+rVV10, then PBEsol, with the search for lower states, in our DFT code, 12 runs (109 atoms): 149 to 396 s each on 8 vCPUs (AMD EPYC).", "single points in HSE06, then DD-PBE0, with the search for lower states, in our DFT code, 12 runs (109 atoms): 40 to 77 s each on one H200.", "relaxations of the film with the guest taken out, in r²SCAN at the searches' cutoff, in our DFT code, 4 runs (108 atoms): 106 to 208 s each on 4 vCPUs (AMD EPYC).", "further relaxations at one charge, in r²SCAN at the searches' cutoff, in our DFT code (109 atoms): 101 s on one H100."]}